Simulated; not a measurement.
{"formula": "Ca6Ga2O", "space_group": "P2_1/c", "property": "surface energy and work function", "of": {"face": "(1 0 -1)", "termination": "Ca, with Ca at 0.17 Å and Ca at 0.96 Å beneath it as cut"}, "method": {"name": "r²SCAN on a slab", "program": "dft", "known_error": "In our r²SCAN tests on four faces of Fe and Ni, work functions were 0.25 to 1.0 eV too low, and Fe's mean surface energy matched measurement; other magnets' are untested."}, "notes": ["The slab was started in the crystal's magnetic order, and no other was tried at the face.", "The surface stress is rough: in our test on one face of a metal, it went from 0.8 to 1.9 N/m with the mesh and the thickness.", "The cut breaks 8.7 Ca–Ga (3.03 to 3.29 Å) and 2.9 Ca–O (2.43 Å) bonds per nm², for the two new faces together.", "The slab is bare and stoichiometric. A learned potential (PET-OMat) chose its cut and starting positions, from which r²SCAN relaxed it, with its middle held. A reconstruction may have been missed, and no other thickness was tried.", "The remaining notes are on the crystal's structure and ground state.", "r²SCAN can give a metal moments that are too large, or that the real one lacks, and can choose the wrong order."], "caution": "The crystal's structure or ground state is in some doubt; see the notes after the results.", "values": {"surface_energy_J_per_m2": 0.63, "work_function_eV": 2.46, "tensile_surface_stress_averaged_over_directions_N_per_m": 0.9, "outer_atoms_move_out_from_slab_middle_A": {"Ca": -0.03}}, "structure": {"cell": {"a": 6.897, "b": 7.067, "c": 11.92, "beta": 125.09}, "sites": [["Ca", "4e", 0.1593, 0.0142, 0.2397], ["Ca", "4e", 0.2368, 0.7207, 0.0415], ["Ca", "4e", 0.3228, 0.1986, 0.0422], ["Ga", "4e", 0.2643, 0.0495, 0.7499], ["O", "2a", 0, 0, 0]], "relaxed_in": "r²SCAN", "starting_structure": "a calculated one from the Alexandria database", "slab": {"atoms": 36, "thickness_A": 13.8, "surface_cell": {"a": 7.07, "b": 9.75, "gamma": 90.0}}}, "ground_state": {"method": "r²SCAN", "program": "dft", "energy_above_hull_meV_per_atom": 63, "magnetic_order": "ferromagnetic", "kind_of_order_is_decided_in_this_method": false}, "notes_on_the_results": {"notes": ["The remaining notes are on the crystal's structure and ground state.", "The magnetic order is undecided, since a rougher run with opposed spins, which are slight within the atomic spheres, ended near or below parallel spins and wasn't followed up."]}, "run_times": {"this_property": ["The learned potential PET-OMat, first guess at the structure, which DFT may not use (18 atoms): 12 s on 4 vCPUs (AMD EPYC).", "The learned potential PET-OMat, screening and relaxations of candidate slabs, 3 runs (at most 96 atoms): from 81 s (1 face) to 8.2 min (13 faces) on 16 vCPUs (AMD EPYC), summing to 12 min.", "r²SCAN relaxation in a fixed cell, 4 runs (spin-polarised, cell with vacuum): from 5.8 min (36 atoms, 24 k-points, 5 steps) to 17 min (72 atoms, 18 k-points, 8 steps) on 16 vCPUs, summing to 49 min.", "r²SCAN relaxation in a fixed cell (72 atoms, 18 k-points, spin-polarised, cell with vacuum, 8 steps): 46 s on one H100 GPU.", "r²SCAN single point, 8 runs (spin-polarised): from 1.9 min (18 atoms, 480 k-points) to 12 min (72 atoms, 32 k-points, cell with vacuum) on 16 vCPUs (AMD EPYC), summing to 40 min.", "r²SCAN single point (18 atoms, 480 k-points, spin-polarised): 8 s on one H100 GPU.", "r²SCAN relaxation in a fixed cell, with its SCF unconverged, 2 runs (72 atoms, 18 k-points, spin-polarised, cell with vacuum): 2.1 to 5.0 h each on 16 vCPUs.", "r²SCAN relaxation in a fixed cell, out of memory (72 atoms, 18 k-points, spin-polarised, cell with vacuum): 7 s on 32 vCPUs (Intel Xeon).", "Together these used 141 vCPU-hours and 54 s of an H100.", "These runs were for 5 cuts of its faces together."]}}